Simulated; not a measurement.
{"formula": "MgGaF5", "space_group": "C222_1", "property": "shifts of the vibrations at Γ with pressure", "method": {"name": "harmonic modes at Γ, from force constants by perturbation theory in r²SCAN, in cells with 2% less and more volume, with the shape and atoms relaxed", "program": "The DFT code, with our own scripts for the modes and their slopes", "known_error": "In our tests on 14 insulators without moments, half of 62 measured slopes, all under 10 cm⁻¹ per GPa, were met within 0.4, and nine in ten within 1.1."}, "notes": ["A Grüneisen parameter is −d ln ν/d ln V, and a slope is that times the frequency over the bulk modulus, both at zero pressure and 0 K.", "In our tests, two codes' Grüneisen parameters differed by up to 0.15 for lines above 170 cm⁻¹, and mostly by up to 0.4 for those from 90 to 150, and none under 90 was compared. For a line near 90 cm⁻¹ that pressure softens fast, they were −5.9 and −4.4.", "Polar modes are taken at their transverse frequencies.", "The remaining notes are on the crystal's structure and ground state.", "The gap of a halide in r²SCAN is typically 25 to 35% too narrow, by our tests."], "structure": {"cell": {"a": 4.744, "b": 14.141, "c": 4.575}, "sites": [["Mg", "4b", 0, 0.1887, 0.25], ["Ga", "4b", 0, 0.4083, 0.25], ["F", "4a", 0.6626, 0, 0], ["F", "8c", 0.1716, 0.3026, 0.0338], ["F", "8c", 0.1953, 0.1018, 0.9973]], "relaxed_in": "r²SCAN", "starting_structure": "a calculated one, made by putting other elements into a structure from the Materials Project or the Crystallography Open Database and relaxing it with the learned potential PET-OMat"}, "values": {"highest_mode_slope_cm-1_per_GPa": 6.3, "highest_mode_gruneisen_parameter": 0.9, "least_gruneisen_parameter_of_modes_from_50_cm-1": -0.26, "modes": [{"frequency_cm-1": 116, "symmetry": "B1", "allowed_in": "Raman and infrared", "gruneisen_parameter": 0.9, "slope_cm-1_per_GPa": 1.1, "kinetic_energy_and_motion": "Ga 55%, F 38%"}, {"frequency_cm-1": 132, "symmetry": "A", "allowed_in": "Raman", "gruneisen_parameter": -0.1, "slope_cm-1_per_GPa": -0.2, "kinetic_energy_and_motion": "F 95%"}, {"frequency_cm-1": 137, "symmetry": "B3", "allowed_in": "Raman and infrared", "gruneisen_parameter": 0.7, "slope_cm-1_per_GPa": 1.0, "kinetic_energy_and_motion": "F 71%, Ga 27%"}, {"frequency_cm-1": 155, "symmetry": "B2", "allowed_in": "Raman and infrared", "gruneisen_parameter": 0.2, "slope_cm-1_per_GPa": 0.4, "kinetic_energy_and_motion": "F 97%"}, {"frequency_cm-1": 171, "symmetry": "B1", "allowed_in": "Raman and infrared", "gruneisen_parameter": 0.59, "slope_cm-1_per_GPa": 1.1, "kinetic_energy_and_motion": "F 95%"}, {"frequency_cm-1": 187, "symmetry": "B1", "allowed_in": "Raman and infrared", "gruneisen_parameter": 0.43, "slope_cm-1_per_GPa": 0.9, "kinetic_energy_and_motion": "F 60%, Ga 22%, Mg 18%"}, {"frequency_cm-1": 205, "symmetry": "B1", "allowed_in": "Raman and infrared", "gruneisen_parameter": -0.26, "slope_cm-1_per_GPa": -0.6, "kinetic_energy_and_motion": "F 79%"}, {"frequency_cm-1": 209, "symmetry": "B3", "allowed_in": "Raman and infrared", "gruneisen_parameter": 0.33, "slope_cm-1_per_GPa": 0.8, "kinetic_energy_and_motion": "F 77%, Mg 21%"}, {"frequency_cm-1": 217, "symmetry": "A", "allowed_in": "Raman", "gruneisen_parameter": 0.75, "slope_cm-1_per_GPa": 1.9, "kinetic_energy_and_motion": "F 53%, Ga 47%"}, {"frequency_cm-1": 225, "symmetry": "B3", "allowed_in": "Raman and infrared", "gruneisen_parameter": 0.52, "slope_cm-1_per_GPa": 1.3, "kinetic_energy_and_motion": "F 43%, Ga 34%, Mg 23%"}, {"frequency_cm-1": 230, "symmetry": "A", "allowed_in": "Raman", "gruneisen_parameter": 0.84, "slope_cm-1_per_GPa": 2.2, "kinetic_energy_and_motion": "F 56%, Mg 40%"}, {"frequency_cm-1": 239, "symmetry": "B2", "allowed_in": "Raman and infrared", "gruneisen_parameter": 0.36, "slope_cm-1_per_GPa": 1.0, "kinetic_energy_and_motion": "F 54%, Ga 45%"}, {"frequency_cm-1": 243, "symmetry": "B3", "allowed_in": "Raman and infrared", "gruneisen_parameter": 0.35, "slope_cm-1_per_GPa": 0.9, "kinetic_energy_and_motion": "F 52%, Mg 27%, Ga 20%"}, {"frequency_cm-1": 259, "symmetry": "B2", "allowed_in": "Raman and infrared", "gruneisen_parameter": 0.4, "slope_cm-1_per_GPa": 1.2, "kinetic_energy_and_motion": "F 93%"}, {"frequency_cm-1": 262, "symmetry": "B1", "allowed_in": "Raman and infrared", "gruneisen_parameter": 0.22, "slope_cm-1_per_GPa": 0.7, "kinetic_energy_and_motion": "F 65%, Ga 25%"}, {"frequency_cm-1": 278, "symmetry": "B3", "allowed_in": "Raman and infrared", "gruneisen_parameter": 0.86, "slope_cm-1_per_GPa": 2.7, "kinetic_energy_and_motion": "F 94%"}, {"frequency_cm-1": 285, "symmetry": "A", "allowed_in": "Raman", "gruneisen_parameter": 0.3, "slope_cm-1_per_GPa": 1.0, "kinetic_energy_and_motion": "F 89%"}, {"frequency_cm-1": 292, "symmetry": "B1", "allowed_in": "Raman and infrared", "gruneisen_parameter": 0.67, "slope_cm-1_per_GPa": 2.2, "kinetic_energy_and_motion": "F 84%"}, {"frequency_cm-1": 324, "symmetry": "B2", "allowed_in": "Raman and infrared", "gruneisen_parameter": 0.57, "slope_cm-1_per_GPa": 2.1, "kinetic_energy_and_motion": "F 97%"}, {"frequency_cm-1": 336, "symmetry": "B2", "allowed_in": "Raman and infrared", "gruneisen_parameter": 0.96, "slope_cm-1_per_GPa": 3.6, "kinetic_energy_and_motion": "F 71%, Mg 22%"}, {"frequency_cm-1": 337, "symmetry": "B1", "allowed_in": "Raman and infrared", "gruneisen_parameter": 1.89, "slope_cm-1_per_GPa": 7.2, "kinetic_energy_and_motion": "F 50%, Mg 48%; stretches Mg–F"}, {"frequency_cm-1": 344, "symmetry": "A", "allowed_in": "Raman", "gruneisen_parameter": 1.04, "slope_cm-1_per_GPa": 4.0, "kinetic_energy_and_motion": "F 97%"}, {"frequency_cm-1": 345, "symmetry": "B3", "allowed_in": "Raman and infrared", "gruneisen_parameter": 1.8, "slope_cm-1_per_GPa": 7.0, "kinetic_energy_and_motion": "F 72%, Mg 25%; stretches Mg–F"}, {"frequency_cm-1": 369, "symmetry": "A", "allowed_in": "Raman", "gruneisen_parameter": 1.95, "slope_cm-1_per_GPa": 8.2, "kinetic_energy_and_motion": "F 79%, Mg 19%; stretches Mg–F"}, {"frequency_cm-1": 371, "symmetry": "B3", "allowed_in": "Raman and infrared", "gruneisen_parameter": 1.89, "slope_cm-1_per_GPa": 7.9, "kinetic_energy_and_motion": "F 65%, Mg 28%; stretches Mg–F"}, {"frequency_cm-1": 380, "symmetry": "B1", "allowed_in": "Raman and infrared", "gruneisen_parameter": 1.92, "slope_cm-1_per_GPa": 8.2, "kinetic_energy_and_motion": "F 77%, Mg 20%; stretches Mg–F and Ga–F"}, {"frequency_cm-1": 406, "symmetry": "B3", "allowed_in": "Raman and infrared", "gruneisen_parameter": 1.02, "slope_cm-1_per_GPa": 4.7, "kinetic_energy_and_motion": "F 70%, Ga 28%; stretches Ga–F"}, {"frequency_cm-1": 407, "symmetry": "B2", "allowed_in": "Raman and infrared", "gruneisen_parameter": 1.03, "slope_cm-1_per_GPa": 4.7, "kinetic_energy_and_motion": "F 65%, Mg 35%; stretches Mg–F and Ga–F"}, {"frequency_cm-1": 414, "symmetry": "B1", "allowed_in": "Raman and infrared", "gruneisen_parameter": 1.16, "slope_cm-1_per_GPa": 5.4, "kinetic_energy_and_motion": "Mg 51%, F 32%, Ga 17%; stretches Mg–F"}, {"frequency_cm-1": 420, "symmetry": "A", "allowed_in": "Raman", "gruneisen_parameter": 1.32, "slope_cm-1_per_GPa": 6.3, "kinetic_energy_and_motion": "F 79%, Mg 21%; stretches Mg–F"}, {"frequency_cm-1": 430, "symmetry": "B3", "allowed_in": "Raman and infrared", "gruneisen_parameter": 1.25, "slope_cm-1_per_GPa": 6.1, "kinetic_energy_and_motion": "Mg 52%, F 27%, Ga 21%; stretches Mg–F"}, {"frequency_cm-1": 448, "symmetry": "A", "allowed_in": "Raman", "gruneisen_parameter": 0.98, "slope_cm-1_per_GPa": 5.0, "kinetic_energy_and_motion": "F 65%, Ga 26%; stretches Ga–F"}, {"frequency_cm-1": 449, "symmetry": "B2", "allowed_in": "Raman and infrared", "gruneisen_parameter": 1.74, "slope_cm-1_per_GPa": 8.8, "kinetic_energy_and_motion": "F 89%; stretches Mg–F"}, {"frequency_cm-1": 492, "symmetry": "B1", "allowed_in": "Raman and infrared", "gruneisen_parameter": 1.49, "slope_cm-1_per_GPa": 8.3, "kinetic_energy_and_motion": "F 90%; stretches Ga–F"}, {"frequency_cm-1": 523, "symmetry": "B2", "allowed_in": "Raman and infrared", "gruneisen_parameter": 1.08, "slope_cm-1_per_GPa": 6.4, "kinetic_energy_and_motion": "F 93%; stretches Ga–F"}, {"frequency_cm-1": 586, "symmetry": "B1", "allowed_in": "Raman and infrared", "gruneisen_parameter": 1.16, "slope_cm-1_per_GPa": 7.7, "kinetic_energy_and_motion": "F 79%, Ga 16%; stretches Ga–F"}, {"frequency_cm-1": 589, "symmetry": "B3", "allowed_in": "Raman and infrared", "gruneisen_parameter": 1.15, "slope_cm-1_per_GPa": 7.7, "kinetic_energy_and_motion": "F 79%, Ga 16%; stretches Ga–F"}, {"frequency_cm-1": 594, "symmetry": "A", "allowed_in": "Raman", "gruneisen_parameter": 0.98, "slope_cm-1_per_GPa": 6.6, "kinetic_energy_and_motion": "F 87%; stretches Ga–F and Mg–F"}, {"frequency_cm-1": 620, "symmetry": "B2", "allowed_in": "Raman and infrared", "gruneisen_parameter": 0.9, "slope_cm-1_per_GPa": 6.3, "kinetic_energy_and_motion": "F 92%; stretches Ga–F"}], "bulk_modulus_GPa": 88, "percent_change_of_axes_for_1_percent_of_volume": {"a": 0.44, "b": 0.31, "c": 0.25}}, "ground_state": {"method": "r²SCAN", "program": "dft", "energy_above_hull_meV_per_atom": 17, "magnetic_order": "none"}, "notes_on_the_results": {"notes": ["A separate calculation of its harmonic spectrum, by frozen waves, found no imaginary mode at its own wavevectors."]}, "run_times": {"this_property": ["r²SCAN relaxation in a fixed cell, 6 runs (14 atoms, 240 k-points): from 10 s (2 steps) to 22 s (5 steps) on 16 vCPUs (AMD EPYC), summing to 90 s.", "r²SCAN DFPT Γ-point phonons with their ground state, 3 runs (14 atoms, 75 k-points): 29 to 47 s each on 16 vCPUs (Intel Xeon), summing to 1.9 min.", "Together these used 54 vCPU-minutes."]}}